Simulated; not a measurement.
{"material": "amorphous SiO₂/largely crystalline HfO₂ with an oxide layer of 50% La and 50% Zr", "family": "dipole layers between amorphous silica and largely crystalline hafnia", "design": {"dopant": "Zr", "codopant": "La", "share": 50}, "added_cations_1e14_per_cm2": {"La": 3.63, "Zr": 3.63}, "method": "Learned potentials made this structure. NEP89 quenched the two films, and PET-MAD relaxed them, and then, with every mass set to 25 u, melted the middle of the stack at 5000 K, held it at 3200 K for 4.5 ps, cooled it to 1400 K in 9 ps and then to 100 K, and relaxed it. r²SCAN at 500 eV (PAW, Γ point, dipole correction) then relaxed it for up to 12 steps, towards 0.12 eV/Å. Atoms tagged 0 stayed where the potentials put them, and those tagged 2 moved as one body. The undoped stacks' and crystalline oxides' values were calculated beforehand in the DFT code, with the same PAW files. A threshold shift is the vacuum step of a blank, which is the same stack with a layer of HfO₂, less this stack's.", "check_against_measurements": "This method missed its check: for six elements, differences between mean shifts were 0.32 V off, where 0.25 was allowed and predicting no change gives 0.44. That supports a large change's direction, and not its size. The other quantities are unchecked. No measured shift was compared for Zr.", "limits": "There is no silicon channel, gate metal or fixed charge, and the layer was put at the interface by hand. The potentials have no explicit long-range electrostatics. PET-MAD's energies favour large dipoles more than r²SCAN's do, so it probably exaggerates differences between layers. The slab's free faces can set its gap. The melt's height is fixed by an assumed volume for each oxide, which the added thickness mostly repeats.", "note": "This is one small glass. Its step scatters from glass to glass by 0.6 to 1.2 V, depending on the layer, so only the mean of many is a prediction. A state's shares are as the DFT code divides it among the atoms, and another division would give other shares.", "zero_of_the_shifts": "The blank only adds HfO₂ to HfO₂, which should shift nothing, yet its vacuum step lies 0.26 ± 0.05 V from that of the stack with no layer, for an unknown cause. So the zero of these shifts is unsure by about that much, and those from the blank were mostly more negative than the measured ones.", "threshold_shift_of_all_cells_V": {"mean": -0.437, "standard_error": 0.067, "cells": 128, "mean_from_the_stack_with_no_layer": -0.173}, "r2SCAN": {"vacuum_step_hafnia_less_silica_eV": -1.284, "slab_gap_eV": 4.111, "highest_filled_state_shares": {"O": 0.94, "Si": 0.04, "Hf": 0.0, "Zr": 0.0, "La": 0.01}, "lowest_empty_state_shares": {"O": 0.39, "Si": 0.0, "Hf": 0.6, "Zr": 0.01, "La": 0.0}, "threshold_shift_V": -0.24, "largest_force_left_eV_per_angstrom": 0.063, "dopants": {"La": {"effective_coordination_number": 5.32, "oxygen_bond_angstrom": 2.418, "share_of_its_oxygens_on_Si": 0.6, "share_of_its_oxygens_on_Hf": 0.45}, "Zr": {"effective_coordination_number": 5.92, "oxygen_bond_angstrom": 2.126, "share_of_its_oxygens_on_Si": 0.13, "share_of_its_oxygens_on_Hf": 0.78}}, "Si_O_Si_bridges": 42, "oxygens_on_one_Si": 12, "O_O_bonds": 0}, "structure_from_the_learned_potentials": {"cell_angstrom": [10.5, 10.5, 29.0], "elements": "O Si Si O O O Si O O O O Si O Si Si O Si Si O O O Si Si O O O O O O O O O Si O O O Si Si O O O Si O O O O Si O Si O Si O O O O Si O O Si Si O O Si Si O O Si O Si O O O Hf O O Hf O O Hf O O O Hf Hf Hf O O Hf O O Hf O O Hf O O O Hf O O O O O O Hf Hf O O O O O O O O O O O Hf Hf O O O O O O Hf Hf O O Hf O O Hf Hf Hf O O O O Hf O Hf Hf Hf O O O O Zr La O O O O O Zr La O O La O Zr O O La Zr", "tags": "1101111001111010111110111011011110010100000000110000011001111100100100001221221122211221221112221111111221112112122212211121221222112222211112211111111111111111111111", "positions_angstrom": [[1.48, 2.762, 9.978], [1.756, 8.037, 9.493], [0.545, 3.571, 8.941], [1.719, 4.99, 11.49], [10.024, 4.289, 10.03], [7.642, 10.095, 15.84], [4.696, 2.042, 11.719], [4.433, 6.752, 5.354], [5.133, 9.379, 5.85], [7.06, 9.977, 12.496], [4.843, 5.481, 9.634], [6.043, 8.75, 12.865], [1.206, 2.704, 12.756], [8.955, 9.348, 6.991], [3.24, 8.772, 11.732], [5.259, 4.156, 5.41], [1.408, 6.552, 11.878], [8.699, 10.108, 12.567], [0.609, 6.731, 13.219], [5.125, 1.162, 10.425], [8.574, 4.974, 12.189], [8.358, 6.497, 8.244], [4.025, 1.29, 14.449], [5.847, 3.015, 12.276], [3.516, 3.154, 11.443], [4.256, 7.725, 7.791], [8.722, 6.449, 9.822], [6.639, 7.242, 12.779], [6.817, 6.023, 8.168], [2.373, 9.512, 12.822], [2.98, 2.498, 14.702], [4.846, 8.873, 11.763], [6.194, 0.514, 9.408], [9.848, 2.943, 7.967], [9.446, 10.3, 8.205], [5.568, 1.533, 14.939], [4.066, 5.213, 5.788], [1.896, 3.387, 11.455], [5.896, 3.523, 7.82], [5.955, 1.586, 5.895], [10.474, 4.151, 5.677], [6.244, 3.152, 6.274], [1.408, 8.662, 8.028], [2.59, 8.597, 5.787], [10.284, 9.016, 6.065], [8.441, 7.936, 7.564], [8.657, 4.978, 10.59], [9.24, 10.473, 11.022], [6.064, 0.06, 6.508], [7.864, 3.404, 6.088], [1.165, 8.214, 6.494], [2.559, 4.74, 5.34], [1.379, 4.453, 7.844], [7.589, 1.425, 9.33], [2.988, 7.126, 12.017], [1.242, 4.994, 6.292], [0.971, 6.608, 6.323], [2.48, 6.59, 9.263], [1.382, 2.777, 14.409], [8.519, 0.064, 9.569], [7.12, 9.649, 9.666], [7.205, 4.318, 10.042], [9.262, 3.897, 6.752], [3.867, 6.323, 8.581], [2.768, 9.083, 10.196], [5.434, 0.229, 8.008], [4.122, 8.143, 6.193], [0.742, 7.494, 10.659], [6.134, 4.733, 8.882], [9.126, 5.378, 7.394], [7.634, 10.082, 6.351], [3.843, 5.244, 7.387], [3.995, 2.583, 18.138], [5.728, 7.734, 21.843], [5.727, 10.457, 21.65], [0.487, 2.429, 18.416], [9.227, 7.734, 21.842], [7.479, 5.248, 23.604], [0.418, 7.978, 17.614], [6.237, 3.512, 18.581], [9.23, 10.457, 21.65], [0.477, 2.807, 23.654], [9.227, 3.955, 23.231], [9.422, 5.171, 19.55], [7.608, 2.2, 17.931], [3.976, 5.248, 23.604], [9.226, 2.483, 21.842], [5.719, 10.127, 15.956], [3.977, 8.056, 23.656], [7.477, 2.806, 23.66], [9.182, 10.122, 19.474], [5.593, 8.966, 17.681], [1.026, 6.838, 15.991], [9.229, 9.204, 23.233], [0.478, 8.056, 23.656], [0.478, 10.499, 23.607], [9.046, 8.876, 17.836], [2.154, 5.053, 19.562], [0.512, 6.344, 20.052], [5.646, 6.382, 18.077], [7.501, 6.064, 19.864], [7.372, 9.001, 19.646], [0.488, 9.137, 19.464], [0.476, 5.249, 23.604], [2.228, 3.954, 23.231], [7.555, 7.495, 18.034], [3.944, 6.386, 20.001], [0.473, 1.129, 19.988], [7.477, 10.497, 23.607], [3.974, 9.141, 19.731], [4.13, 1.035, 12.841], [9.229, 5.208, 21.647], [4.08, 1.188, 19.923], [2.228, 10.457, 21.65], [5.728, 5.208, 21.648], [5.728, 2.483, 21.844], [7.536, 1.1, 19.792], [5.728, 3.955, 23.231], [7.477, 6.619, 22.131], [6.52, 4.868, 14.417], [2.338, 8.966, 17.773], [0.466, 1.767, 15.269], [2.228, 2.482, 21.842], [5.618, 1.109, 17.727], [3.978, 2.807, 23.657], [3.977, 1.368, 22.132], [5.586, 5.077, 19.588], [7.478, 8.056, 23.658], [2.227, 5.208, 21.648], [2.228, 9.204, 23.232], [9.086, 3.519, 18.393], [0.271, 9.377, 16.03], [0.477, 6.618, 22.13], [5.728, 9.204, 23.233], [0.476, 1.368, 22.131], [2.227, 7.734, 21.84], [3.977, 10.498, 23.608], [3.894, 7.151, 16.257], [3.865, 3.853, 19.66], [2.242, 10.282, 19.444], [4.33, 4.256, 16.85], [7.477, 1.368, 22.133], [3.977, 6.619, 22.13], [3.885, 7.675, 18.258], [9.369, 6.438, 17.997], [8.107, 2.242, 16.029], [3.865, 5.49, 14.47], [2.237, 6.382, 18.086], [9.47, 0.382, 15.672], [8.821, 6.7, 13.899], [7.237, 6.922, 16.132], [3.622, 0.05, 15.417], [2.284, 1.34, 18.096], [9.488, 0.975, 17.853], [1.944, 3.819, 17.739], [5.698, 10.268, 19.451], [2.232, 8.621, 14.855], [5.441, 8.942, 14.359], [1.126, 4.275, 14.944], [7.502, 2.786, 13.884], [8.994, 0.852, 13.593], [5.464, 5.759, 15.902], [0.547, 3.814, 19.878], [9.274, 8.79, 13.242], [5.06, 5.368, 12.528], [2.393, 5.311, 16.1]]}, "structure_after_r2SCAN": {"cell_angstrom": [10.5, 10.5, 29.0], "elements": "O Si Si O O O Si O O O O Si O Si Si O Si Si O O O Si Si O O O O O O O O O Si O O O Si Si O O O Si O O O O Si O Si O Si O O O O Si O O Si Si O O Si Si O O Si O Si O O O Hf O O Hf O O Hf O O O Hf Hf Hf O O Hf O O Hf O O Hf O O O Hf O O O O O O Hf Hf O O O O O O O O O O O Hf Hf O O O O O O Hf Hf O O Hf O O Hf Hf Hf O O O O Hf O Hf Hf Hf O O O O Zr La O O O O O Zr La O O La O Zr O O La Zr", "tags": "1101111001111010111110111011011110010100000000110000011001111100100100001221221122211221221112221111111221112112122212211121221222112222211112211111111111111111111111", "positions_angstrom": [[1.508, 2.793, 9.98], [1.818, 8.083, 9.474], [0.545, 3.571, 8.941], [1.852, 5.073, 11.365], [10.042, 4.295, 10.024], [8.038, 10.352, 15.691], [4.838, 2.184, 11.662], [4.433, 6.752, 5.354], [5.133, 9.379, 5.85], [7.261, 10.203, 12.444], [4.857, 5.497, 9.634], [6.217, 8.978, 12.762], [1.45, 2.852, 12.767], [8.955, 9.348, 6.991], [3.364, 8.877, 11.648], [5.259, 4.156, 5.41], [1.518, 6.611, 11.819], [8.916, 10.292, 12.502], [0.635, 6.655, 13.107], [5.202, 1.237, 10.401], [8.592, 4.992, 12.137], [8.358, 6.497, 8.244], [4.38, 1.619, 14.423], [5.994, 3.169, 12.178], [3.654, 3.249, 11.306], [4.256, 7.725, 7.791], [8.743, 6.472, 9.815], [6.827, 7.48, 12.675], [6.817, 6.023, 8.168], [2.545, 9.677, 12.726], [3.344, 2.844, 14.643], [4.978, 9.012, 11.694], [6.23, 0.543, 9.383], [9.848, 2.943, 7.967], [9.446, 10.3, 8.205], [5.944, 1.837, 14.807], [4.066, 5.213, 5.788], [2.044, 3.478, 11.386], [5.896, 3.523, 7.82], [5.955, 1.586, 5.895], [10.474, 4.151, 5.677], [6.244, 3.152, 6.274], [1.408, 8.662, 8.028], [2.59, 8.597, 5.787], [10.284, 9.016, 6.065], [8.441, 7.936, 7.564], [8.685, 4.995, 10.548], [9.379, 10.566, 10.928], [6.064, 0.06, 6.508], [7.864, 3.404, 6.088], [1.165, 8.214, 6.494], [2.559, 4.74, 5.34], [1.379, 4.453, 7.844], [7.618, 1.46, 9.271], [3.083, 7.239, 11.976], [1.242, 4.994, 6.292], [0.971, 6.608, 6.323], [2.478, 6.604, 9.238], [1.717, 3.035, 14.389], [8.551, 0.112, 9.544], [7.158, 9.694, 9.683], [7.237, 4.333, 10.01], [9.262, 3.897, 6.752], [3.867, 6.323, 8.581], [2.892, 9.115, 10.105], [5.434, 0.229, 8.008], [4.122, 8.143, 6.193], [0.815, 7.594, 10.657], [6.134, 4.733, 8.882], [9.126, 5.378, 7.394], [7.634, 10.082, 6.351], [3.843, 5.244, 7.387], [4.485, 2.79, 17.94], [6.241, 7.942, 21.605], [6.24, 10.665, 21.411], [0.974, 2.621, 18.122], [9.74, 7.941, 21.603], [7.992, 5.456, 23.366], [0.888, 8.196, 17.405], [6.766, 3.73, 18.387], [9.743, 10.665, 21.412], [0.99, 3.015, 23.416], [9.74, 4.163, 22.993], [9.93, 5.37, 19.307], [8.111, 2.418, 17.696], [4.49, 5.456, 23.366], [9.738, 2.691, 21.603], [6.132, 10.412, 15.831], [4.49, 8.264, 23.418], [7.99, 3.014, 23.422], [9.668, 10.341, 19.248], [6.062, 9.202, 17.504], [1.576, 7.129, 15.788], [9.742, 9.412, 22.995], [0.991, 8.264, 23.418], [0.991, 10.706, 23.369], [9.514, 9.092, 17.616], [2.654, 5.232, 19.335], [1.014, 6.542, 19.814], [6.148, 6.624, 17.894], [8.016, 6.28, 19.638], [7.862, 9.206, 19.446], [0.971, 9.35, 19.239], [0.989, 5.456, 23.366], [2.741, 4.162, 22.993], [8.051, 7.71, 17.858], [4.443, 6.592, 19.788], [0.953, 1.338, 19.733], [7.99, 10.705, 23.368], [4.467, 9.36, 19.55], [4.328, 1.22, 12.85], [9.742, 5.416, 21.409], [4.591, 1.409, 19.706], [2.741, 10.664, 21.411], [6.241, 5.416, 21.41], [6.241, 2.691, 21.606], [8.033, 1.308, 19.581], [6.241, 4.162, 22.993], [7.99, 6.827, 21.893], [6.887, 5.098, 14.263], [2.837, 9.172, 17.579], [0.893, 2.014, 15.329], [2.741, 2.69, 21.604], [6.115, 1.337, 17.533], [4.491, 3.015, 23.419], [4.49, 1.576, 21.894], [6.086, 5.279, 19.362], [7.991, 8.264, 23.42], [2.74, 5.416, 21.41], [2.741, 9.412, 22.994], [9.586, 3.735, 18.139], [0.756, 9.631, 15.871], [0.99, 6.826, 21.892], [6.241, 9.412, 22.995], [0.989, 1.576, 21.893], [2.74, 7.942, 21.602], [4.49, 10.706, 23.37], [4.396, 7.392, 16.094], [4.375, 4.06, 19.46], [2.728, 10.492, 19.224], [4.846, 4.495, 16.706], [7.99, 1.576, 21.895], [4.49, 6.827, 21.892], [4.376, 7.891, 18.093], [9.869, 6.651, 17.762], [8.551, 2.486, 15.796], [4.235, 5.697, 14.336], [2.74, 6.577, 17.882], [9.891, 0.551, 15.443], [8.973, 6.859, 13.794], [7.689, 7.15, 15.952], [4.017, 0.435, 15.465], [2.789, 1.545, 17.902], [9.933, 1.174, 17.624], [2.478, 4.003, 17.524], [6.195, 10.49, 19.248], [2.818, 8.944, 14.826], [5.639, 9.218, 14.263], [1.443, 4.531, 14.888], [7.821, 3.004, 13.673], [9.337, 1.085, 13.415], [5.9, 5.992, 15.761], [1.043, 4.006, 19.604], [9.477, 9.025, 13.27], [5.346, 5.548, 12.389], [2.841, 5.534, 15.923]]}, "run_times": ["melt and quench of 2 cells with the learned potential PET-MAD, 64 runs (166 atoms): 2,901 to 5,282 s each on 4 vCPUs (AMD EPYC, Intel Xeon).", "r²SCAN relaxation, 128 runs (166 atoms): 140 to 1,942 s each on 16 vCPUs (AMD EPYC, Intel Xeon).", "HSE06 single point, 4 runs (166 atoms): 425 to 568 s each on 16 vCPUs (AMD EPYC)."]}